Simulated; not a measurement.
{"series": "Ions by the loss of NtBu from Mo(NtBu)2(NMe2)ₙ, in the gas", "what_changes": "the number of NMe2 ligands, n", "about": "These values are gathered from the members' own records, and the series may have further members that aren't given here. A pair of members is compared in the methods that have both. The methods disagree on it if two put it in opposite orders, each by more than any stated margin, and it's otherwise too close to tell if one is within that margin. Signs are counted likewise. A percentage is null where the mean size is within the margin. Agreement between methods doesn't show that they're right.", "quantities": [{"quantity": "the threshold at 0 K of dissociative attachment, with the electron on what is lost, in eV", "methods_and_checks": ["A threshold is the least energy that an electron has to bring for the parts at rest, with no barrier or resonance calculated, and a negative one means that the step gives out energy. Single points in PySCF, in a triple-zeta basis with diffuse functions (quadruple zeta for CCSD(T)), on ωB97X-D3(BJ) structures, with a shared spin–orbit shift and, unless the value is vertical, zero-point energy. A member may never have been made. Each ion has the lowest form that any start reached. Other isomers weren't searched for, and may lie lower. Thresholds of attachment aren't checked against measurements."], "members": [{"member": "e⁻ + Mo(NtBu)2 → Mo(NtBu) + NtBu⁻", "note": "The methods disagree on the spin of Mo(NtBu)2: the singlet is lower in B2GP-PLYP-D3(BJ), by up to 0.08 eV. The relaxed Mo(NtBu)2 is taken as the triplet in every method. The methods disagree on the spin of Mo(NtBu): the quintet is lower in PBE0-D3(BJ) and r²SCAN-D4, by up to 0.35 eV. The relaxed Mo(NtBu) is taken as the triplet in every method. Its own record has more doubts.", "ωB97M-V": 4.27, "PBE0-D3(BJ)": 4.59, "r²SCAN-D4": 4.77, "B2GP-PLYP-D3(BJ)": 4.87}, {"member": "e⁻ + Mo(NtBu)2(NMe2) → Mo(NtBu)(NMe2) + NtBu⁻", "ωB97M-V": 4.43, "PBE0-D3(BJ)": 4.43, "r²SCAN-D4": 4.46, "B2GP-PLYP-D3(BJ)": 5.04}, {"member": "e⁻ + Mo(NtBu)2(NMe2)2 → Mo(NtBu)(NMe2)2 + NtBu⁻", "note": "The methods disagree on the spin of Mo(NtBu)(NMe2)2: the triplet is lower in PBE0-D3(BJ), by up to 0.02 eV. The relaxed Mo(NtBu)(NMe2)2 is taken as the singlet in every method.", "ωB97M-V": 4.41, "PBE0-D3(BJ)": 4.68, "r²SCAN-D4": 4.67, "B2GP-PLYP-D3(BJ)": 5.05}], "agreement": {"margin": 0.05, "all methods": {"on_each_member's_sign": {"agree": 3, "disagree": 0}, "on_each_pair's_order": {"agree": 0, "disagree": 2, "too_close_to_tell": 1}}, "PBE0-D3(BJ) against ωB97M-V": {"on_each_member's_sign": {"agree": 3, "disagree": 0}, "on_each_pair's_order": {"agree": 1, "disagree": 1, "too_close_to_tell": 1}, "mean_difference": 0.197, "mean_absolute_difference_as_percent_of_the_mean_size": 4.5, "mean_absolute_difference_in_changes_between_members_as_percent_of_their_mean_size": 200.0}, "r²SCAN-D4 against ωB97M-V": {"on_each_member's_sign": {"agree": 3, "disagree": 0}, "on_each_pair's_order": {"agree": 0, "disagree": 2, "too_close_to_tell": 1}, "mean_difference": 0.263, "mean_absolute_difference_as_percent_of_the_mean_size": 6.0, "mean_absolute_difference_in_changes_between_members_as_percent_of_their_mean_size": 293.7}, "B2GP-PLYP-D3(BJ) against ωB97M-V": {"on_each_member's_sign": {"agree": 3, "disagree": 0}, "on_each_pair's_order": {"agree": 2, "disagree": 0, "too_close_to_tell": 1}, "mean_difference": 0.617, "mean_absolute_difference_as_percent_of_the_mean_size": 14.1, "mean_absolute_difference_in_changes_between_members_as_percent_of_their_mean_size": 25.0}}}, {"quantity": "the threshold at 0 K of dissociative ionisation, in eV", "methods_and_checks": ["A threshold is the least energy that an electron has to bring for the parts at rest, with no barrier or resonance calculated, and a negative one means that the step gives out energy. Single points in PySCF, in a triple-zeta basis with diffuse functions (quadruple zeta for CCSD(T)), on ωB97X-D3(BJ) structures, with a shared spin–orbit shift and, unless the value is vertical, zero-point energy. A member may never have been made. Each ion has the lowest form that any start reached. Other isomers weren't searched for, and may lie lower. The check that follows covers only the members that are marked as within it. On 16 measured thresholds of dissociative ionisation (of halomethanes, three hydrides and three carbonyls), ωB97M-V is off by a mean of 0.25 eV (2.1%), which passes the limit of 3% that was set beforehand, as do its trends."], "members": [{"member": "e⁻ + Mo(NtBu)2 → Mo(NtBu)⁺ + NtBu + 2 e⁻", "note": "The methods disagree on the spin of Mo(NtBu)2: the singlet is lower in B2GP-PLYP-D3(BJ), by up to 0.08 eV. The relaxed Mo(NtBu)2 is taken as the triplet in every method. In the reference determinant of B2GP-PLYP-D3(BJ), Mo(NtBu)⁺ is a mixture of spins (⟨S²⟩ is 4.16, against 3.75 for a pure quartet), which makes B2GP-PLYP-D3(BJ) less sure.", "ωB97M-V": 10.54, "PBE0-D3(BJ)": 10.45, "r²SCAN-D4": 10.57, "B2GP-PLYP-D3(BJ)": 11.12}, {"member": "e⁻ + Mo(NtBu)2(NMe2) → Mo(NtBu)(NMe2)⁺ + NtBu + 2 e⁻", "note": "The methods disagree on the spin of Mo(NtBu)(NMe2)⁺: the singlet is lower in B2GP-PLYP-D3(BJ), by up to 0.02 eV. The relaxed Mo(NtBu)(NMe2)⁺ is taken as the triplet in every method. In the reference determinant of B2GP-PLYP-D3(BJ), Mo(NtBu)(NMe2)⁺ is a mixture of spins (⟨S²⟩ is 2.31, against 2.00 for a pure triplet), which makes B2GP-PLYP-D3(BJ) less sure.", "ωB97M-V": 11.01, "PBE0-D3(BJ)": 10.84, "r²SCAN-D4": 10.9, "B2GP-PLYP-D3(BJ)": 11.51}, {"member": "e⁻ + Mo(NtBu)2(NMe2)2 → Mo(NtBu)(NMe2)2⁺ + NtBu + 2 e⁻", "ωB97M-V": 10.37, "PBE0-D3(BJ)": 10.28, "r²SCAN-D4": 10.25, "B2GP-PLYP-D3(BJ)": 10.77}], "agreement": {"margin": 0.05, "all methods": {"on_each_member's_sign": {"agree": 3, "disagree": 0}, "on_each_pair's_order": {"agree": 3, "disagree": 0}}, "PBE0-D3(BJ) against ωB97M-V": {"on_each_member's_sign": {"agree": 3, "disagree": 0}, "on_each_pair's_order": {"agree": 3, "disagree": 0}, "mean_difference": -0.117, "mean_absolute_difference_as_percent_of_the_mean_size": 1.1, "mean_absolute_difference_in_changes_between_members_as_percent_of_their_mean_size": 12.5}, "r²SCAN-D4 against ωB97M-V": {"on_each_member's_sign": {"agree": 3, "disagree": 0}, "on_each_pair's_order": {"agree": 3, "disagree": 0}, "mean_difference": -0.0667, "mean_absolute_difference_as_percent_of_the_mean_size": 0.8, "mean_absolute_difference_in_changes_between_members_as_percent_of_their_mean_size": 23.4}, "B2GP-PLYP-D3(BJ) against ωB97M-V": {"on_each_member's_sign": {"agree": 3, "disagree": 0}, "on_each_pair's_order": {"agree": 3, "disagree": 0}, "mean_difference": 0.493, "mean_absolute_difference_as_percent_of_the_mean_size": 4.6, "mean_absolute_difference_in_changes_between_members_as_percent_of_their_mean_size": 28.1}}}, {"quantity": "the threshold at 0 K of dissociative attachment, with the electron on what remains, in eV", "methods_and_checks": ["A threshold is the least energy that an electron has to bring for the parts at rest, with no barrier or resonance calculated, and a negative one means that the step gives out energy. Single points in PySCF, in a triple-zeta basis with diffuse functions (quadruple zeta for CCSD(T)), on ωB97X-D3(BJ) structures, with a shared spin–orbit shift and, unless the value is vertical, zero-point energy. A member may never have been made. Each ion has the lowest form that any start reached. Other isomers weren't searched for, and may lie lower. Thresholds of attachment aren't checked against measurements."], "members": [{"member": "e⁻ + Mo(NtBu)2 → Mo(NtBu)⁻ + NtBu", "note": "The methods disagree on the spin of Mo(NtBu)2: the singlet is lower in B2GP-PLYP-D3(BJ), by up to 0.08 eV. The relaxed Mo(NtBu)2 is taken as the triplet in every method. In the reference determinant of B2GP-PLYP-D3(BJ), Mo(NtBu)⁻ is a mixture of spins (⟨S²⟩ is 4.26, against 3.75 for a pure quartet), which makes B2GP-PLYP-D3(BJ) less sure.", "ωB97M-V": 3.75, "PBE0-D3(BJ)": 3.94, "r²SCAN-D4": 4.03, "B2GP-PLYP-D3(BJ)": 4.5}, {"member": "e⁻ + Mo(NtBu)2(NMe2) → Mo(NtBu)(NMe2)⁻ + NtBu", "note": "In the reference determinant of B2GP-PLYP-D3(BJ), Mo(NtBu)(NMe2)⁻ is a mixture of spins (⟨S²⟩ is 2.26, against 2.00 for a pure triplet), which makes B2GP-PLYP-D3(BJ) less sure.", "ωB97M-V": 3.83, "PBE0-D3(BJ)": 4.06, "r²SCAN-D4": 4.25, "B2GP-PLYP-D3(BJ)": 4.53}, {"member": "e⁻ + Mo(NtBu)2(NMe2)2 → Mo(NtBu)(NMe2)2⁻ + NtBu", "ωB97M-V": 4.05, "PBE0-D3(BJ)": 4.27, "r²SCAN-D4": 4.35, "B2GP-PLYP-D3(BJ)": 4.89}], "agreement": {"margin": 0.05, "all methods": {"on_each_member's_sign": {"agree": 3, "disagree": 0}, "on_each_pair's_order": {"agree": 2, "disagree": 0, "too_close_to_tell": 1}}, "PBE0-D3(BJ) against ωB97M-V": {"on_each_member's_sign": {"agree": 3, "disagree": 0}, "on_each_pair's_order": {"agree": 3, "disagree": 0}, "mean_difference": 0.213, "mean_absolute_difference_as_percent_of_the_mean_size": 5.5, "mean_absolute_difference_in_changes_between_members_as_percent_of_their_mean_size": 13.3}, "r²SCAN-D4 against ωB97M-V": {"on_each_member's_sign": {"agree": 3, "disagree": 0}, "on_each_pair's_order": {"agree": 3, "disagree": 0}, "mean_difference": 0.333, "mean_absolute_difference_as_percent_of_the_mean_size": 8.6, "mean_absolute_difference_in_changes_between_members_as_percent_of_their_mean_size": 46.7}, "B2GP-PLYP-D3(BJ) against ωB97M-V": {"on_each_member's_sign": {"agree": 3, "disagree": 0}, "on_each_pair's_order": {"agree": 2, "disagree": 0, "too_close_to_tell": 1}, "mean_difference": 0.763, "mean_absolute_difference_as_percent_of_the_mean_size": 19.7, "mean_absolute_difference_in_changes_between_members_as_percent_of_their_mean_size": 46.7}}}]}